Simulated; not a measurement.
{"subject": "Diffusion of one Cu adatom on Mo(110) under 3% of biaxial tension", "series": ["Adatoms on Mo(110) under 3% of biaxial tension, in which the adatom changes", "Cu adatoms on Mo(110), under strain, in which the biaxial strain changes"], "substrate": "The cell has Mo₆₄ and one adatom, in 11.22 × 11.22 Å at 109°, and is 22.2 Å high. It was cut from the bcc crystal (a = 3.143 Å in r²SCAN+rVV10), with close-packed rows along x, and its lowest 32 atoms are held. The clean slab was relaxed in each semilocal method, also from one random shake, which found nothing lower by over 0.02 eV. No other reconstruction was tried, whatever the real face does.", "method": {"r²SCAN+rVV10": "Plane-wave PAW in the DFT code, with a cutoff of 450 eV (the middle of a smooth one), 3 × 3 k-points centred on Γ, Gaussian smearing of 0.15 eV extrapolated to zero, and a dipole correction. Sites and saddles were run without spin, unless a test of each found a lower magnetic state. Each site and saddle is converged to 0.03 eV/Å on DFT's own forces, and each saddle's DFT curvature along its path is negative or nearly zero, unless a doubt says otherwise. Forces had an SCF tolerance of 1e-6 eV an atom, which is looser than the default. Each energy had the default, and the program's search for lower electronic states.", "PBEsol": "Converged in the same way at its own lattice constant (-0.4%), with a cutoff of 420 eV. Its points began at r²SCAN+rVV10's, and it had no search of its own for other sites or paths.", "RPBE": "Converged in the same way at its own lattice constant (+1.0%), with a cutoff of 420 eV. Its points began at r²SCAN+rVV10's, and it had no search of its own for other sites or paths.", "search": "The learned potential PET-MAD-S v1.6.0 and then PET-OMat-S v1.0.0, corrected to this case's 10 r²SCAN+rVV10 points, proposed the structures. From 6 unlike places it found 1 site and traced 2 paths between sites, and 1 exchange with one surface atom, of which DFT followed the lowest if it came within about 0.6 eV of the hops. Every energy here is DFT's, but which sites a saddle joins, and the stability of each point in other directions, rest on that corrected potential. An exchange that DFT didn't follow can still end far below the adatom's lowest site.", "left_out": "The energies have no zero-point or thermal part, and no spin–orbit coupling. The cell is neutral, and the surface has no defects but those named."}, "known_errors": ["No measurement on a strained, capped, alloyed or partly covered metal was compared. Against 87 measured barriers on flat faces, mostly of metals, r²SCAN+rVV10's median error is 26% (0.08 eV), more often too high than too low, which misses our mark of 20%. Between cases that share an adatom or a substrate and differ by over 0.1 eV, it has the right order in 169 of 186 pairs, with a mean error of 47% of the mean difference. The measurements have errors too, and those of different laboratories sometimes differ severalfold. On the 67 that all three have, the median errors are 25% in r²SCAN+rVV10, 26% in PBEsol and 19% in RPBE.", "Against 26 measured adsorption energies of metal atoms, nearly all on metals, r²SCAN+rVV10's median error is 26% (0.53 eV; always guessing the measured median gives 15%), and it binds too strongly in 21. That misses our mark of 10%.", "A harder search from other starts, begun on another potential, was made for 24 random cases of this sort. It changed none of 31 barriers by over 0.03 eV, and 2 more had a value in only one of the searches. Rearranged structures are only met by chance, and it met one over 0.1 eV below the usual search's lowest in 1 of those cases. In one its lowest site was 1.6 eV (20%) higher.", "In 15 random cases on flat metals, two more layers with a finer k-mesh and more vacuum changed barriers by a mean of 0.01 eV (2% of their mean size) and at most 0.03 eV, and adsorption energies by a mean of 0.04 eV (1% or less of their mean size) and at most 0.14 eV. In 1 case the larger cell gave no barrier. In one more the two cells' lowest sites were unlike structures, 2.8 eV apart.", "In 11 random cases on flat metals, a wider cell changed barriers by a mean of 0.01 eV (3% of their mean size) and at most 0.07 eV, and adsorption energies by a mean of 0.04 eV (1% of their mean size) and at most 0.11 eV. In one more the two cells' lowest sites were unlike structures, 1.1 eV apart."], "meanings": "An adsorption energy is from the clean slab and the free atom, and is negative where the atom binds. A barrier for hopping is the highest saddle on the lowest route that was found from the adatom's lowest site to a copy of it, less that site's energy. A structure counts as rearranged, and not as a site, if an atom of the slab has left its place, or if the adatom lies over 2 Å below where it would touch the slab from above (by covalent radii).", "energies_eV": {"barrier for hopping, in the easiest direction": {"r²SCAN+rVV10": 0.283, "PBEsol": 0.29, "RPBE": 0.219}, "adsorption energy": {"r²SCAN+rVV10": -3.769, "PBEsol": -3.764, "RPBE": -2.951}}, "agreement_between_methods": ["The barrier for hopping spans 0.071 eV among these 3 methods, or 27% of their mean size.", "The adsorption energy spans 0.818 eV among these 3 methods, or 23% of their mean size.", "They agree on the sign of each energy that more than one of them gives."], "rates_per_second": {"about": "At 25, 100, 250 and 400 °C, for crossing one copy of that saddle from the site that its barrier counts from, by transition-state theory with no tunnelling or recrossing. Every method takes r²SCAN+rVV10's prefactors, which treat the adatom alone, on a held slab, as a quantum harmonic oscillator. The prefactors haven't been checked against measurements, and an error of 0.1 eV in a barrier changes a rate 49-fold at 25 °C and 5.6-fold at 400 °C.", "hopping, in the easiest direction": {"prefactor": "1.1e12, 1.1e12, 1.1e12, 1.1e12 (from vibrations of 1.0, 3.7 and 5.1 THz at the site, and 3.3 and 5.4 THz across the saddle)", "r²SCAN+rVV10": "1.7e7, 1.6e8, 2.0e9, 8.0e9", "PBEsol": "1.3e7, 1.3e8, 1.7e9, 7.1e9", "RPBE": "2.1e8, 1.2e9, 8.2e9, 2.4e10", "fastest_over_slowest": "16, 9.1, 4.8, 3.4"}}, "routes_in_r²SCAN+rVV10": {"barrier for hopping, in the easiest direction": "Routes of this height span the whole plane. On the corrected potential one of them has 1 move, of 2.8 Å, and advances by (-0.9, 2.6) Å."}, "sites_and_saddles_in_r²SCAN+rVV10": {"lowest site": {"place": "a long bridge (the lattice's own site)", "nearest_neighbours_A": "2 Mo at 2.49, 2 Mo at 2.89", "height_over_the_clean_slab's_outermost_atom_A": 1.81, "most_displaced_atom_of_the_slab": "Mo, by 0.08 Å", "adatom's_Bader_charge_e": -0.32, "adatom's_Hirshfeld_moment_muB": 0.0, "change_in_the_work_function_eV": -0.08, "atoms_around_the_adatom_A": "Cu 0.00 0.00 0.00; Mo 0.99 1.38 -1.82; Mo -0.98 -1.39 -1.82; Mo -1.86 1.32 -1.77; Mo 1.87 -1.32 -1.77; Mo 0.00 0.00 -3.86"}, "saddle of the hop": {"energy_over_the_lowest_site_eV": 0.283, "place": "a short bridge", "nearest_neighbours_A": "2 Mo at 2.48", "height_over_the_clean_slab's_outermost_atom_A": 1.95, "most_displaced_atom_of_the_slab": "Mo, by 0.10 Å", "adatom's_Bader_charge_e": -0.27, "adatom's_Hirshfeld_moment_muB": 0.0, "change_in_the_work_function_eV": -0.15, "adatom's_rough_share_of_the_motion_along_the_path": 0.98, "atoms_around_the_adatom_A": "Cu 0.00 0.00 0.00; Mo 1.50 -0.01 -1.97; Mo -1.50 0.01 -1.97; Mo -0.44 -2.62 -1.93; Mo 0.44 2.62 -1.93; Mo 2.33 -2.64 -1.93; Mo -2.33 2.64 -1.93"}}, "clean_surface": {"work_function_eV": {"r²SCAN+rVV10": 4.62, "PBEsol": 4.6, "RPBE": 4.31}, "top_layer's_d_band_centre_from_the_Fermi_level_eV": {"r²SCAN+rVV10": {"Mo": -0.19}}}, "free_atom": {"moment_muB": {"r²SCAN+rVV10": 1.0, "PBEsol": 1.0, "RPBE": 1.0}}, "run_times": ["r²SCAN+rVV10 relaxation of a bulk metal in the DFT code (1 atoms): 9 s on 8 vCPUs (AMD EPYC).", "r²SCAN+rVV10 relaxation of a clean slab (64 atoms): 474 s on 16 vCPUs (AMD EPYC).", "search for sites and paths on the learned potential PET-MAD-S v1.6.0 (65 atoms): 253 s on 8 vCPUs (Intel Xeon).", "r²SCAN+rVV10 single points that steer the search in the DFT code, 2 runs (65 atoms): 102 to 126 s each on 16 vCPUs (AMD EPYC).", "search for sites and paths on the learned potential PET-OMat-S v1.0.0, corrected to the DFT points so far, 2 runs (65 atoms): 126 to 132 s each on 8 vCPUs (AMD EPYC).", "r²SCAN+rVV10 points that settle a minimum, and its search for lower states, in the DFT code (65 atoms): 1,162 s on 16 vCPUs (Intel Xeon Platinum 8488C).", "r²SCAN+rVV10 points that settle a saddle, and its search for lower states, in the DFT code (65 atoms): 594 s on 16 vCPUs (AMD EPYC).", "r²SCAN+rVV10 single point of a clean slab, with the search for lower states, in the DFT code (64 atoms): 495 s on 16 vCPUs (AMD EPYC).", "r²SCAN+rVV10 states of a free atom in the DFT code (1 atoms): 31 s on 8 vCPUs (AMD EPYC).", "r²SCAN+rVV10 single points for the adatom's vibrations in the DFT code, 2 runs (65 atoms): 253 to 342 s each on 16 vCPUs (AMD EPYC).", "PBEsol relaxation of a bulk metal in the DFT code (1 atoms): 7 s on 8 vCPUs (AMD EPYC).", "PBEsol relaxation of a clean slab, 2 runs (64 atoms): 24 to 215 s each on 16 vCPUs (AMD EPYC).", "PBEsol single point of a clean slab, with the search for lower states, in the DFT code (64 atoms): 201 s on 16 vCPUs (AMD EPYC).", "PBEsol states of a free atom in the DFT code (1 atoms): 11 s on 8 vCPUs (AMD EPYC).", "PBEsol points that settle a minimum, and its search for lower states, in the DFT code (65 atoms): 218 s on 16 vCPUs (AMD EPYC).", "PBEsol points that settle a saddle, and its search for lower states, in the DFT code (65 atoms): 522 s on 16 vCPUs (AMD EPYC 9755).", "RPBE relaxation of a bulk metal in the DFT code (1 atoms): 7 s on 8 vCPUs (AMD EPYC).", "RPBE relaxation of a clean slab, 2 runs (64 atoms): 21 to 358 s each on 16 vCPUs (AMD EPYC).", "RPBE single point of a clean slab, with the search for lower states, in the DFT code (64 atoms): 297 s on 16 vCPUs (AMD EPYC).", "RPBE states of a free atom in the DFT code (1 atoms): 11 s on 8 vCPUs (AMD EPYC).", "RPBE points that settle a minimum, and its search for lower states, in the DFT code (65 atoms): 310 s on 16 vCPUs (AMD EPYC).", "RPBE points that settle a saddle, and its search for lower states, in the DFT code (65 atoms): 267 s on 16 vCPUs (AMD EPYC)."]}